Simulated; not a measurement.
{"material": "amorphous Hf₁O₁.₂₂N₀.₅₂ on monolayer WSe₂", "family": "amorphous insulators on monolayer channels", "design": {"channel": "WSe2", "host": "Hf", "guest": null, "share": 0.1, "nitrogen": 0.3}, "what": "one periodic stack of amorphous Hf₁O₁.₂₂N₀.₅₂ and monolayer WSe₂, with two interfaces", "formula": "Hf44W12H8N24O56Se24", "method": "A stack is periodic, with one perfect trigonal prismatic sheet of 12 formula units between the two faces of a film of the insulator. The film was melted and quenched alone by the learned potential PET-MAD, with every mass set to 25 u, and four hydrogens on each face, which extra anions balance (two H₂O in an oxide). Restraints kept it within 21 Å, the anions apart, and each hydrogen on an anion near its face. That potential, with D3's dispersion, laid the sheet on the film and set the stack's height. Then r²SCAN+rVV10 relaxed its atoms for up to about eight steps at Γ, and r²SCAN at one other k-point lined up the sheet and the film's middle by the potentials at their atoms. The insulator's edges are medians over 6 cells of the glass alone, which PET-MAD quenched and r²SCAN relaxed. They are from PBE0 with 1/ε∞ of exact exchange, in one snapshot of PET-MAD's zero-point and 300 K vibrations. The sheet is cut from the 2H crystal, as r²SCAN+rVV10 relaxes that. Its edges are the free sheet's in HSE06, each moved as spin–orbit coupling moves r²SCAN's. The code is our DFT code, but for the crystal, the spin–orbit shifts and the glass's ε∞, which are VASP's.", "check_against_measurements": {"summary": "This method failed its check, against 20 barriers for holes by photoemission on MoS₂ and WS₂ of one or more layers. A change of insulator was 1.31 eV off (root mean square), where 0.5 was allowed and predicting no change gives 1.28. The values were 1.0 eV off, and the worst, one each of TiO₂ and ZnO, 2.5 eV. Three changes of channel on silica were 0.95 eV off, against 0.57. Six conduction edges by internal photoemission were from 0.4 eV too low to 1.4 eV too high. These figures are from before hydrogen was tethered to the anions in the melt. The channel's gap, which the barrier for electrons subtracts, is unchecked, as are the density, the permittivity and the bonds.", "properties": {}}, "caveats": ["The barriers rest on the dipoles of the film's faces, which the potential and the assumed amount of hydrogen set, and the standard errors leave that out. The potential feels no long-range field, and nothing keeps a film unpolarised. So a stack's barriers are for the film's middle, between faces whose own can differ by 2 eV. An insulator that is grown on a sheet may meet it quite differently, and its screening of the sheet's gap isn't included.", "A stack has a gap if r²SCAN gives it over 0.3 eV at its one k-point. The others are averaged in, and the mean is unsound if they are the majority.", "By our own rule, a cell is partly crystallised if its cations' strongest Bragg peak is over half a perfect crystal's. Glassy ones have 0.15 to 0.4 of it, and some lie between.", "The hybrid's gaps of these glasses can miss those of real films by about 2 eV either way. Silica's is 9.9 eV against a measured 8.9 (Afanas'ev and Stesmans, 2000).", "The quick quench leaves defects in some films, such as molecules of water, or silicon with under four anions."], "this_stack": {"electron_barrier_ev": 1.713, "hole_barrier_ev": 0.831, "r2scan_gap_at_one_k_point_ev": 1.88}, "mean_of_all_stacks": {"electron_barrier_ev": 1.164, "hole_barrier_ev": 1.382, "percent_with_a_gap": 100.0}, "partly_crystallised": false, "strongest_bragg_peak_of_the_cations": 0.286, "closest_pair_across_without_hydrogen": {"atoms": "Se–O", "angstrom": 2.91}, "hydrogens_on_no_anion": 0, "oxygens_with_two_or_more_hydrogens": 0, "quench_ps": 13.8, "structure_from_learned_potential": {"lattice_angstrom": [[11.424, 0.0, 0.0], [-5.712, 9.894, 0.0], [0.0, 0.0, 23.053]], "sites_fractional": [["W", 0.1952, 0.6719, 0.0658], ["Se", 0.8611, 0.3383, 0.9917], ["Se", 0.8591, 0.335, 0.1349], ["W", 0.3601, 0.0052, 0.0654], ["Se", 0.03, 0.6736, 0.9946], ["Se", 0.0265, 0.6706, 0.1372], ["W", 0.193, 0.1722, 0.0663], ["Se", 0.86, 0.8376, 0.9931], ["Se", 0.8588, 0.8386, 0.1383], ["W", 0.3594, 0.5048, 0.0665], ["Se", 0.028, 0.1713, 0.9929], ["Se", 0.0254, 0.1717, 0.1375], ["W", 0.5272, 0.8398, 0.0655], ["Se", 0.1951, 0.5057, 0.9933], ["Se", 0.1917, 0.5041, 0.138], ["W", 0.5275, 0.3394, 0.0652], ["Se", 0.1904, 0.005, 0.9949], ["Se", 0.1927, 0.0037, 0.1374], ["W", 0.6945, 0.6722, 0.0657], ["Se", 0.3596, 0.3389, 0.9938], ["Se", 0.3619, 0.3382, 0.1384], ["W", 0.86, 0.0047, 0.0651], ["Se", 0.5263, 0.6709, 0.9948], ["Se", 0.5275, 0.6734, 0.1376], ["W", 0.693, 0.1707, 0.0638], ["Se", 0.3609, 0.8389, 0.993], ["Se", 0.3609, 0.8396, 0.138], ["W", 0.8607, 0.5041, 0.0644], ["Se", 0.5265, 0.1736, 0.9929], ["Se", 0.5275, 0.1723, 0.137], ["W", 0.0247, 0.8378, 0.0662], ["Se", 0.694, 0.506, 0.9931], ["Se", 0.6961, 0.5048, 0.1366], ["W", 0.0277, 0.3381, 0.0645], ["Se", 0.6937, 0.0039, 0.9923], ["Se", 0.6936, 0.0063, 0.137], ["Hf", 0.1474, 0.1635, 0.3463], ["O", 0.0663, 0.9301, 0.8266], ["O", 0.6715, 0.0543, 0.5293], ["Hf", 0.0664, 0.8239, 0.3694], ["O", 0.9008, 0.4456, 0.2494], ["O", 0.6232, 0.2137, 0.4268], ["O", 0.4395, 0.651, 0.5994], ["O", 0.7135, 0.0253, 0.2979], ["Hf", 0.4048, 0.8898, 0.8464], ["Hf", 0.8746, 0.029, 0.6565], ["O", 0.1981, 0.6981, 0.565], ["Hf", 0.1701, 0.129, 0.5968], ["O", 0.9987, 0.1616, 0.2938], ["O", 0.6672, 0.3968, 0.6855], ["N", 0.164, 0.5564, 0.4594], ["Hf", 0.9819, 0.798, 0.6781], ["N", 0.7603, 0.9544, 0.7395], ["Hf", 0.262, 0.6528, 0.3857], ["O", 0.1533, 0.1733, 0.7944], ["O", 0.6463, 0.3915, 0.5247], ["O", 0.4437, 0.9268, 0.6281], ["Hf", 0.8283, 0.985, 0.3484], ["Hf", 0.9986, 0.2984, 0.5748], ["Hf", 0.4629, 0.2698, 0.6751], ["O", 0.4225, 0.2728, 0.8439], ["O", 0.8392, 0.1917, 0.638], ["O", 0.1547, 0.2544, 0.6566], ["Hf", 0.5775, 0.2435, 0.8074], ["O", 0.1939, 0.3349, 0.4021], ["Hf", 0.6441, 0.739, 0.5927], ["Hf", 0.9415, 0.9997, 0.7895], ["Hf", 0.7584, 0.1332, 0.7665], ["Hf", 0.4476, 0.2958, 0.2686], ["O", 0.0092, 0.9869, 0.7034], ["Hf", 0.7135, 0.6041, 0.3311], ["N", 0.8922, 0.7141, 0.7583], ["N", 0.9053, 0.6308, 0.8684], ["N", 0.7188, 0.7962, 0.5109], ["Hf", 0.8599, 0.0534, 0.4874], ["O", 0.5669, 0.5697, 0.8722], ["O", 0.4407, 0.5588, 0.4843], ["Hf", 0.2412, 0.6138, 0.774], ["O", 0.2124, 0.7828, 0.3545], ["Hf", 0.9146, 0.4881, 0.3314], ["O", 0.6087, 0.0826, 0.7043], ["O", 0.2313, 0.1593, 0.2622], ["O", 0.9609, 0.1958, 0.7393], ["O", 0.0038, 0.9598, 0.3392], ["N", 0.2039, 0.4284, 0.5661], ["N", 0.4185, 0.8044, 0.7619], ["O", 0.8501, 0.8206, 0.6205], ["Hf", 0.1604, 0.3153, 0.7384], ["Hf", 0.6939, 0.415, 0.4413], ["Hf", 0.5994, 0.7466, 0.4349], ["Hf", 0.6384, 0.0809, 0.6144], ["O", 0.8543, 0.2854, 0.3577], ["Hf", 0.8359, 0.509, 0.7395], ["O", 0.2225, 0.0425, 0.394], ["O", 0.6843, 0.9211, 0.6252], ["O", 0.588, 0.2329, 0.6035], ["O", 0.461, 0.302, 0.4506], ["Hf", 0.4296, 0.159, 0.3851], ["N", 0.9695, 0.092, 0.5744], ["N", 0.5259, 0.1898, 0.3033], ["O", 0.8677, 0.6204, 0.5377], ["N", 0.4238, 0.1495, 0.7484], ["N", 0.325, 0.0924, 0.6322], ["Hf", 0.0152, 0.3411, 0.4173], ["Hf", 0.3973, 0.4354, 0.4134], ["Hf", 0.6063, 0.8087, 0.785], ["N", 0.3803, 0.0273, 0.5051], ["N", 0.3704, 0.2946, 0.3463], ["N", 0.9333, 0.2601, 0.4941], ["Hf", 0.7531, 0.652, 0.8335], ["Hf", 0.2691, 0.9067, 0.594], ["Hf", 0.399, 0.9562, 0.714], ["O", 0.2772, 0.4647, 0.8044], ["N", 0.9103, 0.5943, 0.6579], ["O", 0.2485, 0.1778, 0.5175], ["N", 0.2087, 0.5083, 0.6926], ["O", 0.0991, 0.5009, 0.3486], ["Hf", 0.0271, 0.605, 0.5014], ["O", 0.9831, 0.9688, 0.4715], ["O", 0.3788, 0.3741, 0.7178], ["Hf", 0.7451, 0.4733, 0.603], ["O", 0.3972, 0.3344, 0.6008], ["O", 0.7175, 0.779, 0.3575], ["N", 0.1772, 0.8102, 0.6718], ["N", 0.5814, 0.5036, 0.2643], ["O", 0.6253, 0.5551, 0.4138], ["O", 0.8956, 0.478, 0.4384], ["Hf", 0.2647, 0.0861, 0.8129], ["O", 0.6429, 0.5682, 0.6105], ["O", 0.6542, 0.4572, 0.7951], ["O", 0.5206, 0.8026, 0.8692], ["O", 0.4765, 0.9984, 0.3811], ["N", 0.1015, 0.9223, 0.5683], ["N", 0.6982, 0.9645, 0.4215], ["Hf", 0.1812, 0.9894, 0.4818], ["Hf", 0.3111, 0.6076, 0.5242], ["N", 0.9157, 0.6701, 0.3259], ["O", 0.9685, 0.466, 0.5809], ["Hf", 0.3262, 0.4615, 0.6334], ["N", 0.058, 0.7821, 0.4585], ["O", 0.4208, 0.614, 0.3761], ["Hf", 0.6578, 0.1367, 0.3404], ["O", 0.2178, 0.7066, 0.8496], ["O", 0.8736, 0.1133, 0.8397], ["Hf", 0.0646, 0.7428, 0.8134], ["O", 0.775, 0.3185, 0.7767], ["O", 0.5747, 0.6335, 0.7618], ["N", 0.5857, 0.0675, 0.8231], ["O", 0.438, 0.7851, 0.4646], ["O", 0.7145, 0.4285, 0.3521], ["O", 0.9641, 0.1346, 0.404], ["O", 0.2662, 0.9114, 0.7865], ["O", 0.3367, 0.0188, 0.8833], ["Hf", 0.4518, 0.2306, 0.5387], ["Hf", 0.9098, 0.8131, 0.5301], ["Hf", 0.5354, 0.9909, 0.464], ["N", 0.0517, 0.5882, 0.7538], ["Hf", 0.4574, 0.4571, 0.8078], ["O", 0.7802, 0.8404, 0.8355], ["Hf", 0.0963, 0.6018, 0.6529], ["H", 0.975, 0.2302, 0.287], ["H", 0.9091, 0.5115, 0.2213], ["H", 0.1717, 0.1123, 0.2302], ["H", 0.5574, 0.5597, 0.2375], ["H", 0.8237, 0.0698, 0.8745], ["H", 0.5224, 0.7403, 0.8973], ["H", 0.9067, 0.578, 0.9033], ["H", 0.3838, 0.0775, 0.9158]]}, "structure_after_r2scan": {"lattice_angstrom": [[11.424, 0.0, 0.0], [-5.712, 9.894, 0.0], [0.0, 0.0, 23.053]], "sites_fractional": [["W", 0.2146, 0.6525, 0.0684], ["Se", 0.881, 0.3191, 0.9939], ["Se", 0.8807, 0.3166, 0.1391], ["W", 0.3788, 0.9862, 0.0685], ["Se", 0.0491, 0.6534, 0.9969], ["Se", 0.0467, 0.6507, 0.1408], ["W", 0.2122, 0.1511, 0.069], ["Se", 0.8804, 0.8186, 0.9952], ["Se", 0.8781, 0.8187, 0.1413], ["W", 0.3798, 0.4865, 0.0684], ["Se", 0.0476, 0.1514, 0.9951], ["Se", 0.0444, 0.1522, 0.1399], ["W", 0.5471, 0.821, 0.0673], ["Se", 0.2151, 0.4871, 0.9949], ["Se", 0.2124, 0.485, 0.1407], ["W", 0.5479, 0.3197, 0.0682], ["Se", 0.2087, 0.9835, 0.9973], ["Se", 0.2123, 0.9841, 0.1418], ["W", 0.7134, 0.653, 0.0677], ["Se", 0.3792, 0.3183, 0.9964], ["Se", 0.3811, 0.3191, 0.1406], ["W", 0.8794, 0.9848, 0.0677], ["Se", 0.5457, 0.6524, 0.9956], ["Se", 0.5472, 0.6552, 0.1397], ["W", 0.7147, 0.1521, 0.0668], ["Se", 0.3791, 0.821, 0.9955], ["Se", 0.3811, 0.8202, 0.1406], ["W", 0.8804, 0.4844, 0.0674], ["Se", 0.5465, 0.1531, 0.9959], ["Se", 0.5487, 0.1526, 0.1404], ["W", 0.0447, 0.8177, 0.0692], ["Se", 0.713, 0.4854, 0.9951], ["Se", 0.715, 0.4869, 0.1396], ["W", 0.0476, 0.3194, 0.0668], ["Se", 0.7145, 0.9855, 0.9944], ["Se", 0.7136, 0.9864, 0.1401], ["Hf", 0.1349, 0.1652, 0.3473], ["O", 0.0716, 0.9427, 0.8241], ["O", 0.6645, 0.0583, 0.5294], ["Hf", 0.0533, 0.8251, 0.3697], ["O", 0.8733, 0.4365, 0.2494], ["O", 0.6143, 0.2147, 0.4264], ["O", 0.4322, 0.6561, 0.5977], ["O", 0.7024, 0.0272, 0.297], ["Hf", 0.4152, 0.9057, 0.8456], ["Hf", 0.8622, 0.0236, 0.6548], ["O", 0.1891, 0.7014, 0.5639], ["Hf", 0.1619, 0.1342, 0.5962], ["O", 0.9865, 0.1614, 0.2931], ["O", 0.6627, 0.3993, 0.6879], ["N", 0.1549, 0.5586, 0.4582], ["Hf", 0.9816, 0.8065, 0.6751], ["N", 0.7571, 0.9593, 0.7401], ["Hf", 0.2508, 0.6539, 0.3842], ["O", 0.1562, 0.1834, 0.7921], ["O", 0.64, 0.3918, 0.5249], ["O", 0.4395, 0.9343, 0.6269], ["Hf", 0.8173, 0.9873, 0.3478], ["Hf", 0.9922, 0.3018, 0.5758], ["Hf", 0.4589, 0.2756, 0.6717], ["O", 0.43, 0.2898, 0.8376], ["O", 0.834, 0.1921, 0.6396], ["O", 0.1485, 0.2638, 0.6554], ["Hf", 0.5819, 0.2595, 0.7992], ["O", 0.1837, 0.3377, 0.4016], ["Hf", 0.6359, 0.7387, 0.593], ["Hf", 0.9456, 0.0138, 0.7887], ["Hf", 0.7573, 0.139, 0.7669], ["Hf", 0.4347, 0.2976, 0.2706], ["O", 0.0051, 0.9928, 0.7016], ["Hf", 0.7025, 0.6063, 0.3319], ["N", 0.8976, 0.7231, 0.759], ["N", 0.9221, 0.6565, 0.8735], ["N", 0.7087, 0.7962, 0.511], ["Hf", 0.8528, 0.0577, 0.4873], ["O", 0.5709, 0.6137, 0.8568], ["O", 0.4314, 0.5616, 0.4842], ["Hf", 0.2463, 0.6235, 0.7741], ["O", 0.2005, 0.7858, 0.3557], ["Hf", 0.9019, 0.4874, 0.3311], ["O", 0.606, 0.0878, 0.7046], ["O", 0.2193, 0.1663, 0.2623], ["O", 0.96, 0.2031, 0.7427], ["O", 0.992, 0.9609, 0.3391], ["N", 0.1967, 0.4348, 0.5664], ["N", 0.4258, 0.8164, 0.7637], ["O", 0.8413, 0.8235, 0.6201], ["Hf", 0.157, 0.3237, 0.7374], ["Hf", 0.6846, 0.4169, 0.4416], ["Hf", 0.5901, 0.7476, 0.4352], ["Hf", 0.6339, 0.0857, 0.6145], ["O", 0.8432, 0.2858, 0.3577], ["Hf", 0.842, 0.5197, 0.7387], ["O", 0.2106, 0.0435, 0.3942], ["O", 0.6724, 0.9205, 0.6251], ["O", 0.5827, 0.2383, 0.6044], ["O", 0.4542, 0.3055, 0.4507], ["Hf", 0.4185, 0.1585, 0.3865], ["N", 0.9611, 0.095, 0.5739], ["N", 0.5117, 0.1898, 0.3033], ["O", 0.8574, 0.6197, 0.5377], ["N", 0.4201, 0.1548, 0.7438], ["N", 0.3201, 0.1006, 0.6271], ["Hf", 0.0046, 0.3439, 0.4173], ["Hf", 0.3864, 0.4374, 0.4136], ["Hf", 0.6094, 0.8061, 0.786], ["N", 0.3711, 0.03, 0.5037], ["N", 0.3586, 0.2942, 0.348], ["N", 0.9268, 0.2634, 0.4946], ["Hf", 0.7711, 0.669, 0.8339], ["Hf", 0.2643, 0.9118, 0.593], ["Hf", 0.3988, 0.9606, 0.7136], ["O", 0.2812, 0.474, 0.8029], ["N", 0.9086, 0.6015, 0.6576], ["O", 0.2381, 0.1793, 0.5164], ["N", 0.2081, 0.5184, 0.6927], ["O", 0.0877, 0.5031, 0.347], ["Hf", 0.0164, 0.6048, 0.5013], ["O", 0.9747, 0.9717, 0.4718], ["O", 0.3749, 0.3803, 0.7147], ["Hf", 0.7394, 0.4744, 0.6036], ["O", 0.3891, 0.3396, 0.5982], ["O", 0.7072, 0.7813, 0.3571], ["N", 0.1755, 0.8156, 0.6714], ["N", 0.5738, 0.5037, 0.2634], ["O", 0.6157, 0.558, 0.4145], ["O", 0.8868, 0.4778, 0.4377], ["Hf", 0.2694, 0.0988, 0.8108], ["O", 0.6339, 0.5669, 0.6114], ["O", 0.6656, 0.477, 0.797], ["O", 0.5353, 0.8289, 0.8719], ["O", 0.4671, 0.0004, 0.3808], ["N", 0.0914, 0.9239, 0.5695], ["N", 0.6893, 0.967, 0.4214], ["Hf", 0.1712, 0.9915, 0.4815], ["Hf", 0.303, 0.6126, 0.5235], ["N", 0.9034, 0.6692, 0.3274], ["O", 0.9585, 0.4675, 0.5813], ["Hf", 0.3244, 0.4684, 0.6324], ["N", 0.0417, 0.7824, 0.4596], ["O", 0.4096, 0.6142, 0.3755], ["Hf", 0.6458, 0.1383, 0.3396], ["O", 0.2249, 0.7198, 0.8489], ["O", 0.8672, 0.1168, 0.8411], ["Hf", 0.0754, 0.7568, 0.8123], ["O", 0.7804, 0.3278, 0.7731], ["O", 0.5625, 0.6408, 0.7448], ["N", 0.5865, 0.0886, 0.8238], ["O", 0.4295, 0.7883, 0.4643], ["O", 0.7018, 0.4293, 0.3523], ["O", 0.9547, 0.1371, 0.4037], ["O", 0.2702, 0.9221, 0.7859], ["O", 0.3405, 0.0328, 0.8826], ["Hf", 0.4431, 0.2329, 0.5382], ["Hf", 0.9009, 0.8131, 0.5285], ["Hf", 0.5295, 0.9939, 0.4635], ["N", 0.0549, 0.5955, 0.7548], ["Hf", 0.4642, 0.4745, 0.7981], ["O", 0.7903, 0.8534, 0.8345], ["Hf", 0.0956, 0.6069, 0.6522], ["H", 0.9622, 0.2299, 0.2866], ["H", 0.8447, 0.4839, 0.2238], ["H", 0.1551, 0.1277, 0.231], ["H", 0.5421, 0.5598, 0.2409], ["H", 0.8097, 0.0618, 0.8724], ["H", 0.5268, 0.7487, 0.8908], ["H", 0.9257, 0.5922, 0.9026], ["H", 0.3994, 0.1023, 0.9094]]}, "definitions": "The barrier for holes is the channel's valence edge less the insulator's, and that for electrons is the insulator's conduction edge less the channel's. By our own rule, the glass's valence edge passes over one filled level for every 20 anions, which in oxides usually puts it 0.2 to 0.7 eV under the highest, and with nitrogen can put it further. Its conduction edge passes over up to as many empty levels that are spread over fewer than ten atoms.", "run_times": ["r²SCAN and HSE06 on the channel in our DFT code, 2 runs (3 to 12 atoms): 24 to 45 s each on 16 vCPUs (AMD EPYC, Intel Xeon).", "melt, quench and vibrations of the glass with PET-MAD, 6 runs (104 atoms): 945 to 2,884 s each on 4 vCPUs (AMD EPYC, Intel Xeon).", "r²SCAN relaxation of the glass in our DFT code, 6 runs (104 atoms): 218 to 362 s each on 16 vCPUs (AMD EPYC, Intel Xeon).", "levels of the glass in our DFT code, once with HSE06 and twice with dielectric-dependent PBE0, 6 runs (104 atoms): 527 to 971 s each on 16 vCPUs (AMD EPYC, Intel Xeon).", "melt and quench of the film with PET-MAD, 16 runs (132 atoms): 1,892 to 2,523 s each on 4 vCPUs (AMD EPYC).", "relaxation of the sheet on the film with PET-MAD and D3, 16 runs (168 atoms): 308 to 618 s each on 4 vCPUs (AMD EPYC, Intel Xeon).", "r²SCAN+rVV10 relaxation of the stack in our DFT code, 16 runs (168 atoms): 92 to 351 s each on 16 vCPUs (AMD EPYC, Intel Xeon)."]}